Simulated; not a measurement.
{"subject": "Diffusion of one Cu adatom on Al(111) with Pb in a quarter of its top layer", "series": ["Adatoms on Al(111) with Pb in a quarter of its top layer, in which the adatom changes", "Cu adatoms on Al(111), with a solute in a quarter of its top layer, in which the solute changes"], "substrate": "The cell has Al₆₀Pb₄ and one adatom, in 11.28 × 11.28 Å at 60°, and is 22.4 Å high. It was cut from the fcc crystal (a = 3.990 Å in r²SCAN+rVV10), with close-packed rows along x, and its lowest 32 atoms are held. The added element's arrangement is a chosen model, p(2×2), and wasn't compared with others, such as mixed, clustered or misfitted ones. The clean slab was relaxed in each semilocal method, also from one random shake, which found nothing lower by over 0.02 eV. No other reconstruction was tried, whatever the real face does.", "method": {"r²SCAN+rVV10": "Plane-wave PAW in the DFT code, with a cutoff of 450 eV (the middle of a smooth one), 3 × 3 k-points centred on Γ, Gaussian smearing of 0.15 eV extrapolated to zero, and a dipole correction. Sites and saddles were run without spin, unless a test of each found a lower magnetic state. Each site and saddle is converged to 0.03 eV/Å on DFT's own forces, and each saddle's DFT curvature along its path is negative or nearly zero, unless a doubt says otherwise. Forces had an SCF tolerance of 1e-6 eV an atom, which is looser than the default. Each energy had the default, and the program's search for lower electronic states.", "PBEsol": "Converged in the same way at its own lattice constant (+0.6%), with a cutoff of 420 eV. Its points began at r²SCAN+rVV10's, and it had no search of its own for other sites or paths.", "RPBE": "Converged in the same way at its own lattice constant (+1.9%), with a cutoff of 420 eV. Its points began at r²SCAN+rVV10's, and it had no search of its own for other sites or paths.", "search": "The learned potential PET-MAD-S v1.6.0, corrected to this case's 29 r²SCAN+rVV10 points, proposed the structures. From 8 unlike places it found 2 sites and traced 1 path between sites, and 5 exchanges with one surface atom, of which DFT followed the lowest if it came within about 0.6 eV of the hops. Every energy here is DFT's, but which sites a saddle joins, and the stability of each point in other directions, rest on that corrected potential.", "left_out": "The energies have no zero-point or thermal part, and no spin–orbit coupling. The cell is neutral, and the surface has no defects but those named."}, "known_errors": ["No measurement on a strained, capped, alloyed or partly covered metal was compared. Against 87 measured barriers on flat faces, mostly of metals, r²SCAN+rVV10's median error is 26% (0.08 eV), more often too high than too low, which misses our mark of 20%. Between cases that share an adatom or a substrate and differ by over 0.1 eV, it has the right order in 169 of 186 pairs, with a mean error of 47% of the mean difference. The measurements have errors too, and those of different laboratories sometimes differ severalfold. On the 67 that all three have, the median errors are 25% in r²SCAN+rVV10, 26% in PBEsol and 19% in RPBE.", "Against 26 measured adsorption energies of metal atoms, nearly all on metals, r²SCAN+rVV10's median error is 26% (0.53 eV; always guessing the measured median gives 15%), and it binds too strongly in 21. That misses our mark of 10%.", "A harder search from other starts, begun on another potential, was made for 24 random cases of this sort. It changed none of 31 barriers by over 0.03 eV, and 2 more had a value in only one of the searches. Rearranged structures are only met by chance, and it met one over 0.1 eV below the usual search's lowest in 1 of those cases. In one its lowest site was 1.6 eV (20%) higher.", "In 15 random cases on flat metals, two more layers with a finer k-mesh and more vacuum changed barriers by a mean of 0.01 eV (2% of their mean size) and at most 0.03 eV, and adsorption energies by a mean of 0.04 eV (1% or less of their mean size) and at most 0.14 eV. In 1 case the larger cell gave no barrier. In one more the two cells' lowest sites were unlike structures, 2.8 eV apart.", "In 11 random cases on flat metals, a wider cell changed barriers by a mean of 0.01 eV (3% of their mean size) and at most 0.07 eV, and adsorption energies by a mean of 0.04 eV (1% of their mean size) and at most 0.11 eV. In one more the two cells' lowest sites were unlike structures, 1.1 eV apart."], "meanings": "An adsorption energy is from the clean slab and the free atom, and is negative where the atom binds. A barrier for hopping is the highest saddle on the lowest route that was found from the adatom's lowest site to a copy of it, less that site's energy. A structure counts as rearranged, and not as a site, if an atom of the slab has left its place, or if the adatom lies over 2 Å below where it would touch the slab from above (by covalent radii). In an exchange the adatom takes a surface atom's place, and that atom becomes the adatom. Its barrier also counts from the lowest site.", "doubts": ["Some of these results are doubtful; see the notes after them."], "energies_eV": {"barrier for hopping, in the easiest direction": {"r²SCAN+rVV10": 0.783, "PBEsol": 0.728, "RPBE": 0.642}, "barrier for exchange with a surface atom": {"r²SCAN+rVV10": 0.5, "PBEsol": 0.537, "RPBE": 0.457}, "adsorption energy": {"r²SCAN+rVV10": -3.367, "PBEsol": -3.377, "RPBE": -2.575}, "adsorption energy in the rearranged structure": {"r²SCAN+rVV10": -4.284}}, "agreement_between_methods": ["The barrier for hopping spans 0.141 eV among these 3 methods, or 20% of their mean size.", "The adsorption energy spans 0.802 eV among these 3 methods, or 26% of their mean size.", "Of the easiest hop and exchange, exchange is lower in r²SCAN+rVV10, PBEsol and RPBE.", "They agree on the sign of each energy that more than one of them gives."], "rates_per_second": {"about": "At 25, 100, 250 and 400 °C, for crossing one copy of that saddle from the site that its barrier counts from, by transition-state theory with no tunnelling or recrossing. Every method takes r²SCAN+rVV10's prefactors, which treat the adatom alone, on a held slab, as a quantum harmonic oscillator. The prefactors haven't been checked against measurements, and an error of 0.1 eV in a barrier changes a rate 49-fold at 25 °C and 5.6-fold at 400 °C.", "hopping, in the easiest direction": {"prefactor": "4.1e12, 4.1e12, 4.1e12, 4.1e12 (from vibrations of 3.5, 3.5 and 4.7 THz at the site, and 3.2 and 4.6 THz across the saddle)", "r²SCAN+rVV10": "2.4e-1, 1.1e2, 1.2e5, 5.6e6", "PBEsol": "2.0e0, 6.0e2, 3.9e5, 1.4e7", "RPBE": "5.8e1, 8.7e3, 2.7e6, 6.3e7", "fastest_over_slowest": "2.4e2, 80, 23, 11"}, "exchange with a surface atom": {"prefactor": "4.1e12, 4.1e12, 4.1e12, 4.1e12 (assumed to be that for hopping in the easiest direction, so these rates may be tenfold off or more)", "r²SCAN+rVV10": "1.5e4, 7.2e5, 6.2e7, 7.3e8", "PBEsol": "3.4e3, 2.3e5, 2.7e7, 3.9e8", "RPBE": "7.8e4, 2.7e6, 1.6e8, 1.5e9", "fastest_over_slowest": "23, 12, 5.9, 4"}}, "routes_in_r²SCAN+rVV10": {"barrier for hopping, in the easiest direction": "Routes of this height span the whole plane. On the corrected potential one of them has 2 moves, of 3.3 and 3.3 Å, and advances by (2.8, -4.9) Å.", "barrier for exchange with a surface atom": "On the corrected potential the Pb atom that is pushed out ends 6.5 Å from where the adatom was."}, "sites_and_saddles_in_r²SCAN+rVV10": {"lowest site": {"place": "an hcp hollow (above an atom of the second layer)", "nearest_neighbours_A": "3 Al at 2.40, 1 Pb at 3.01, 1 Pb at 3.02, 1 Pb at 3.03", "height_over_the_clean_slab's_outermost_atom_A": 0.27, "most_displaced_atom_of_the_slab": "Pb, by 0.29 Å", "adatom's_Bader_charge_e": -1.33, "adatom's_Hirshfeld_moment_muB": 0.0, "change_in_the_work_function_eV": 0.05, "atoms_around_the_adatom_A": "Cu 0.00 0.00 0.00; Al 1.49 0.86 -1.68; Al -1.49 0.86 -1.68; Al 0.00 -1.72 -1.68; Pb 2.61 -1.50 -0.11; Pb -2.62 -1.51 -0.11; Pb 0.00 3.02 -0.12; Al 0.00 0.00 -3.88"}, "saddle of the hop": {"energy_over_the_lowest_site_eV": 0.783, "place": "the site atop an atom", "nearest_neighbours_A": "1 Al at 2.33, 1 Pb at 2.75, 1 Pb at 2.76", "height_over_the_clean_slab's_outermost_atom_A": 0.84, "most_displaced_atom_of_the_slab": "Pb, by 0.22 Å", "adatom's_Bader_charge_e": -0.45, "adatom's_Hirshfeld_moment_muB": 0.0, "change_in_the_work_function_eV": 0.06, "adatom's_rough_share_of_the_motion_along_the_path": 0.93, "atoms_around_the_adatom_A": "Cu 0.00 0.00 0.00; Al 0.03 0.02 -2.33; Pb -1.33 -2.29 -0.74; Pb 1.31 2.31 -0.73; Al -2.79 0.02 -2.18; Al -1.39 2.46 -2.18; Al 1.45 -2.43 -2.19; Al 2.86 0.02 -2.20"}, "saddle of the exchange": {"energy_over_the_lowest_site_eV": 0.5, "nearest_neighbours_A": "1 Al at 2.36, 1 Al at 2.37, 1 Pb at 2.62", "height_over_the_clean_slab's_outermost_atom_A": 0.34, "most_displaced_atom_of_the_slab": "Pb, by 0.77 Å", "adatom's_Bader_charge_e": -0.81, "adatom's_Hirshfeld_moment_muB": 0.0, "change_in_the_work_function_eV": -0.01, "adatom's_rough_share_of_the_motion_along_the_path": 0.5, "atoms_around_the_adatom_A": "Cu 0.00 0.00 0.00; Al 0.24 1.59 -1.73; Al -1.26 -1.02 -1.73; Pb 2.27 -1.32 0.00; Al -2.58 1.48 -1.67; Al 3.03 1.40 -1.66; Al 0.30 -3.34 -1.66; Pb -1.15 3.90 -0.29; Pb -3.96 -0.96 -0.29; Al -1.17 0.67 -3.94"}, "end of the exchange": {"nearest_neighbours_A": "2 Al at 2.57, 1 Al at 2.60, 2 Al at 2.69, 2 Al at 2.79, 2 Al at 2.80", "height_over_the_clean_slab's_outermost_atom_A": -1.64, "most_displaced_atom_of_the_slab": "Pb, by 3.41 Å, with its neighbours 2 Al at 2.90, 1 Al at 2.93, 2 Pb at 3.43 Å", "adatom's_Hirshfeld_moment_muB": 0.0, "change_in_the_work_function_eV": 0.1, "atoms_around_the_adatom_A": "Cu 0.00 0.00 0.00; Al 0.08 1.58 -2.02; Al -1.33 -0.86 -2.02; Al 1.48 -0.85 -1.97; Al -2.68 -0.04 0.30; Al -1.30 2.34 0.30; Al -1.32 -2.44 0.30; Al 1.45 2.36 0.30; Al 2.78 0.01 0.36; Al 1.38 -2.41 0.36; Al -2.75 1.59 -1.99; Al 0.08 -3.32 -1.98; Al 2.92 1.59 -1.98"}, "other site 1": {"energy_over_the_lowest_site_eV": 0.026, "place": "an fcc hollow (above no atom of the second layer)", "nearest_neighbours_A": "3 Al at 2.43, 2 Pb at 2.96, 1 Pb at 2.97", "height_over_the_clean_slab's_outermost_atom_A": 0.33, "most_displaced_atom_of_the_slab": "Pb, by 0.35 Å", "adatom's_Bader_charge_e": -1.2, "adatom's_Hirshfeld_moment_muB": 0.0, "change_in_the_work_function_eV": 0.07, "atoms_around_the_adatom_A": "Cu 0.00 0.00 0.00; Al -1.49 -0.86 -1.71; Al 1.49 -0.86 -1.71; Al 0.00 1.72 -1.71; Pb 2.56 1.48 -0.16; Pb 0.00 -2.96 -0.16; Pb -2.56 1.48 -0.16"}, "rearranged structure": {"energy_over_the_lowest_site_eV": -0.917, "place": "beneath the surface", "nearest_neighbours_A": "2 Al at 2.46, 2 Al at 2.50, 2 Al at 2.65, 1 Pb at 2.72, 1 Al at 2.78", "height_over_the_clean_slab's_outermost_atom_A": -1.72, "most_displaced_atom_of_the_slab": "Pb, by 1.14 Å, with its neighbours 1 Cu at 2.72, 2 Al at 2.88 Å", "adatom's_Bader_charge_e": -1.89, "adatom's_Hirshfeld_moment_muB": 0.0, "change_in_the_work_function_eV": 0.05, "atoms_around_the_adatom_A": "Cu 0.00 0.00 0.00; Al 1.43 -0.32 -1.97; Al -1.43 -0.32 -1.97; Al 1.42 -2.03 0.33; Al -1.42 -2.03 0.33; Al 2.55 0.56 0.43; Al -2.55 0.56 0.43; Pb 0.00 1.53 2.25; Al 0.00 2.09 -1.83; Al 0.00 -2.80 -1.93; Al 1.44 3.19 0.39; Al -1.45 3.19 0.39; Al 2.81 2.16 -1.87; Al -2.81 2.16 -1.87"}}, "clean_surface": {"work_function_eV": {"r²SCAN+rVV10": 3.82, "PBEsol": 3.85, "RPBE": 3.54}}, "free_atom": {"moment_muB": {"r²SCAN+rVV10": 1.0, "PBEsol": 1.0, "RPBE": 1.0}}, "notes_on_the_results": {"doubts": ["The search met a structure in which the atom has gone beneath the surface, or displaced or reacted with its atoms, and which is 0.92 eV lower in r²SCAN+rVV10. So any barriers are those of a metastable adatom, and the barrier to that structure, which wasn't calculated, may be lower."]}, "run_times": ["r²SCAN+rVV10 relaxation of a bulk metal in the DFT code (1 atoms): 7 s on 8 vCPUs (AMD EPYC).", "r²SCAN+rVV10 relaxation of a clean slab (64 atoms): 127 s on 16 vCPUs (AMD EPYC).", "search for sites and paths on the learned potential PET-MAD-S v1.6.0 (65 atoms): 202 s on 8 vCPUs (Intel Xeon).", "r²SCAN+rVV10 single points that steer the search in the DFT code, 4 runs (65 atoms): 11 to 16 s each on one H100.", "search for sites and paths on the learned potential PET-MAD-S v1.6.0, corrected to the DFT points so far, 4 runs (65 atoms): 366 to 864 s each on 8 vCPUs (AMD EPYC, Intel Xeon).", "r²SCAN+rVV10 points that settle a minimum, and its search for lower states, in the DFT code, 5 runs (65 atoms): 25 to 61 s each on one H100.", "r²SCAN+rVV10 points that settle a saddle, and its search for lower states, in the DFT code, 2 runs (65 atoms): 29 to 45 s each on one H100.", "r²SCAN+rVV10 single point of a clean slab, with the search for lower states, in the DFT code (64 atoms): 14 s on one H100.", "r²SCAN+rVV10 states of a free atom in the DFT code (1 atoms): 31 s on 8 vCPUs (AMD EPYC).", "r²SCAN+rVV10 single points for the adatom's vibrations in the DFT code, 2 runs (65 atoms): 17 to 19 s each on one H100.", "PBEsol relaxation of a bulk metal in the DFT code (1 atoms): 5 s on 8 vCPUs (AMD EPYC).", "PBEsol relaxation of a clean slab, 2 runs (64 atoms): 13 to 14 s each on one H100.", "PBEsol single point of a clean slab, with the search for lower states, in the DFT code (64 atoms): 12 s on one H100.", "PBEsol states of a free atom in the DFT code (1 atoms): 11 s on 8 vCPUs (AMD EPYC).", "PBEsol points that settle a minimum, and its search for lower states, in the DFT code, 2 runs (65 atoms): 26 to 55 s each on one H100.", "PBEsol points that settle a saddle, and its search for lower states, in the DFT code, 2 runs (65 atoms): 26 to 30 s each on one H100.", "RPBE relaxation of a bulk metal in the DFT code (1 atoms): 6 s on 8 vCPUs (AMD EPYC).", "RPBE relaxation of a clean slab, 2 runs (64 atoms): 9 to 14 s each on one H100.", "RPBE single point of a clean slab, with the search for lower states, in the DFT code (64 atoms): 17 s on one H100.", "RPBE states of a free atom in the DFT code (1 atoms): 11 s on 8 vCPUs (AMD EPYC).", "RPBE points that settle a minimum, and its search for lower states, in the DFT code, 2 runs (65 atoms): 26 to 38 s each on one H100.", "RPBE points that settle a saddle, and its search for lower states, in the DFT code, 2 runs (65 atoms): 23 to 33 s each on one H100."]}